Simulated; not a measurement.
{"formula": "Sr2CaCu2O4Cl2", "space_group": "I4/mmm", "property": "relaxed structure and formation energy", "method": {"name": "r²SCAN+U (U = 3 eV on Cu)", "program": "dft", "known_error": "On oxides, oxysalts and halides of mono- and divalent Cu in our tests, each left out of the fit of its elements' energies, it missed measured formation enthalpies by 0.02 eV per atom on average. Its competing phases and elements may have used any of our builds. Put on one zero, their energies agreed within 0.13 meV per atom in nine of ten, but about one magnetic run in fifty ended in another state."}, "notes": ["A learned potential took the relaxation's first steps, and DFT finished it. No distortion of lower symmetry was looked for, except any that an order of spins or orbitals brings, so the crystal may be unstable against one.", "The hull is built from a list of measured and predicted phases of these elements, in the same method. Most of those were relaxed by a learned potential and then loosely by DFT, which in a few left the potential's cell as it was.", "The energies of the metals with a U, and of O₂, F₂ and Cl₂, each have a shift that is fitted to measured formation enthalpies.", "The formation energy is relative to fcc Sr (ferromagnetic in r²SCAN, unlike the real metal; the moments lower that metal by about 8 meV per Sr atom), fcc Ca, Cu's fitted energy, O₂'s fitted energy and Cl₂'s fitted energy.", "Our list of phases has no other structure of this formula, so none was compared.", "Its gap is called direct or indirect in the zone of the magnetic cell, which is twice as large as the crystal's primitive cell and folds its bands.", "In our tests on ten oxides and oxychlorides of divalent Cu, the gap in r²SCAN with a U missed measured ones by 0.4 eV on average, and was from 1.0 too narrow to 0.4 too wide.", "r²SCAN+U can choose the wrong magnetic order, or give one to a crystal that really has none."], "caution": "Some of these results are doubtful; see the notes after them.", "values": {"formation_energy_eV_per_atom": -2.278, "energy_above_hull_meV_per_atom": 7, "band_gap_eV": 1.02, "gap_is_direct": false, "least_direct_gap_eV": 1.83, "density_g_per_cm3": 4.66, "volume_Å3_per_atom": 15.45, "magnetic_order": "antiferromagnetic", "kind_of_order_is_decided_in_this_method": true, "net_moment_μB_per_formula_unit": 0.0, "dimensions_of_bonding": 3, "is_polar": false, "nearest_neighbours_Å": {"Cu–O": 1.96, "Ca–O": 2.5, "Sr–O": 2.59, "Cu–Cl": 2.96}, "neighbours": {"Sr": "4 O at 2.59 Å, 5 Cl (4 at 3.01 and 1 at 3.39 Å), 1 Ca at 3.26 Å and 4 Cu at 3.28 Å", "Ca": "8 O at 2.50 Å [CaO₈ cube]", "Cu": "4 O at 1.96 Å and 1 Cl at 2.96 Å", "O": "2 Cu at 1.96 Å (176° apart), 2 Ca at 2.50 Å and 2 Sr at 2.59 Å", "Cl": "1 Cu at 2.96 Å and 5 Sr (4 at 3.01 and 1 at 3.39 Å)"}, "shortest_distances_of_other_pairs_Å": {"Cu–Cu": 2.99, "Ca–Cu": 3.14, "Sr–Sr": 3.91, "Ca–Ca": 3.91}, "lowest_mixture_of_other_formulas": [{"formula": "Sr2CuO2Cl2", "space_group": "I4/mmm", "share_of_atoms": 0.636, "formation_energy_eV_per_atom": -2.412, "structure_is_from": "the Materials Project"}, {"formula": "Ca2CuO3", "space_group": "Immm", "share_of_atoms": 0.218, "formation_energy_eV_per_atom": -2.476, "structure_is_from": "the Materials Project"}, {"formula": "CaCu3O4", "space_group": "Pm-3n", "share_of_atoms": 0.145, "formation_energy_eV_per_atom": -1.446, "structure_is_from": "the Materials Project"}], "energy_above_that_mixture_meV_per_atom": 7}, "structure": {"cell": {"a": 3.911, "c": 22.22}, "sites": [["Sr", "4e", 0, 0, 0.1468], ["Ca", "2a", 0, 0, 0], ["Cu", "4e", 0, 0, 0.4326], ["O", "8g", 0, 0.5, 0.0703], ["Cl", "4e", 0, 0, 0.2993]], "relaxed_in": "r²SCAN+U (U = 3 eV on Cu)", "before_relaxation": {"source": "a calculated one from the Open Quantum Materials Database", "space_group": "I4/mmm", "cell": {"a": 3.905, "c": 21.811}, "sites": [["Sr", "4e", 0, 0, 0.15], ["Ca", "2a", 0, 0, 0], ["Cu", "4e", 0, 0, 0.4305], ["O", "8g", 0, 0.5, 0.0721], ["Cl", "4e", 0, 0, 0.2964]]}}, "notes_on_the_results": {"notes": ["Through its 4 O and 5 Cl, Sr shares faces with 4 Sr, 1 Ca and 4 Cu, edges with 4 Sr, and corners with 4 Sr, 4 Ca and 1 Cu. Through its 8 O, Ca shares faces with 2 Sr, edges with 4 Ca and 8 Cu, and corners with 8 Sr. Through its 4 O and 1 Cl, Cu shares faces with 4 Sr, edges with 4 Ca, and corners with 1 Sr and 4 Cu (Cu–O–Cu 176°).", "Occupations of the d shells' natural orbitals, out of 1 for each spin, with U = 3 eV on Cu: Cu, majority 1.00 × 3, 0.98, 0.97 and minority 1.00 × 3, 0.97, 0.45.", "The electrons with a U may settle in several states, and this is the lowest that a search found in this cell."]}, "run_times": {"relaxation_and_ground_state": ["The learned potential PET-MAD, first guess at the structure, which DFT may not use (11 atoms): 9 s on 4 vCPUs (AMD EPYC).", "r²SCAN+U single point, 12 runs: from 9 s (11 atoms, 49 k-points, spin-polarised) to 29 s (22 atoms, 72 k-points, spin-polarised, light settings) on 4 vCPUs (Intel Xeon), summing to 3.4 min.", "r²SCAN+U single point, 6 runs (spin-polarised): from 14 s (22 atoms, 72 k-points, light settings) to 53 s (22 atoms, 100 k-points, light settings) on 16 vCPUs (Intel Xeon), summing to 3.1 min.", "r²SCAN+U search for the lowest filling of the orbitals, 3 runs (spin-polarised, light settings): from 9 s to 53 s (both of those: 11 atoms, 25 k-points) on 4 vCPUs (Intel Xeon), summing to 77 s.", "r²SCAN+U relaxation, 2 runs (11 atoms, 256 k-points, spin-polarised, 5 steps): 17 to 23 s each on 16 vCPUs (Intel Xeon).", "r²SCAN+U single point with band energies, 2 runs (22 atoms, 128 k-points, spin-polarised): 47 s (bands at 28 k-points) and 54 s (bands at 57 k-points) on 16 vCPUs (Intel Xeon).", "Together these used 1.8 vCPU-hours."]}}